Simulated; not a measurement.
{"formula": "Ti2TaAl3", "space_group": "Cmmm", "property": "electric field gradients and quadrupole couplings", "method": {"name": "r²SCAN", "program": "dft", "known_error": "In our tests on 74 crystals, 83 quadrupole couplings of various elements lay typically 10% from the measured ones, and within 25% four times in five, though small ones can be far off."}, "notes": ["The gradients are for atoms at rest. Vzz is the tensor's principal value of largest size. A coupling is the size of eQVzz/h, for the isotope's tabulated quadrupole moment Q (Stone, IAEA, INDC(NDS)-0833, 2021). A site's number counts its element's sites in the structure's order.", "Spin–orbit coupling is left out, which can move the gradients at and beside Ta. In our tests it moved some heavy elements' by next to nothing, and Bi's in Bi₂Se₃ by over half."], "caution": "Some of these results are doubtful; see the notes after them.", "structure": {"cell": {"a": 3.987, "b": 11.914, "c": 4.082}, "sites": [["Ti", "4i", 0, 0.3341, 0], ["Ta", "2a", 0, 0, 0], ["Al", "2c", 0.5, 0, 0.5], ["Al", "4j", 0, 0.1676, 0.5]], "relaxed_in": "r²SCAN", "starting_structure": "a calculated one from the Alexandria database"}, "values": {"sites": {"Ti": {"Vzz_1e21_V_per_m2": 3.09, "asymmetry": 0.01, "isotope": "49Ti", "quadrupole_coupling_size_MHz": 18.5, "highest_NQR_line_MHz": 3.96}, "Ta": {"Vzz_1e21_V_per_m2": 12.1, "asymmetry": 0.07, "isotope": "181Ta", "quadrupole_coupling_size_MHz": 928, "highest_NQR_line_MHz": 199}, "Al1": {"Vzz_1e21_V_per_m2": -2.61, "asymmetry": 0.21, "Vzz_axis": "along c", "isotope": "27Al", "quadrupole_coupling_size_MHz": 9.25, "highest_NQR_line_MHz": 2.75}, "Al2": {"Vzz_1e21_V_per_m2": -2.47, "asymmetry": 0.11, "Vzz_axis": "along c", "isotope": "27Al", "quadrupole_coupling_size_MHz": 8.74, "highest_NQR_line_MHz": 2.62}}}, "ground_state": {"method": "r²SCAN", "program": "dft", "energy_above_hull_meV_per_atom": 19, "magnetic_order": "none"}, "notes_on_the_results": {"notes": ["By Löwdin's projections, Al1's p orbital along the axis of Vzz holds 0.95 electrons, and the two across it 0.74 each on average; Al2's p orbital along the axis of Vzz holds 0.97 electrons, and the two across it 0.76 each on average. These counts move charge from anions to cations, so they compare only between sites with like neighbours, and to about 0.03 electron. In our tests such counts followed large changes of a gradient, but not always those of about 10%.", "At Ti and Ta, a coarser mesh of k-points may change the gradient by up to a quarter, or by 0.04 × 10²¹ V/m² where it is small."]}, "run_times": {"this_property": ["r²SCAN single point with electric field gradients (6 atoms, 4,200 k-points): 12 s on 16 vCPUs (AMD EPYC).", "r²SCAN single point with electric field gradients (6 atoms, 1,920 k-points): 16 s on 4 vCPUs (AMD EPYC).", "r²SCAN single point (6 atoms, 864 k-points): 14 s on 4 vCPUs (AMD EPYC).", "Together these used 5.2 vCPU-minutes."]}}